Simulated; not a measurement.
{"formula": "RbLiZn3O4", "space_group": "Cm", "property": "effective masses", "method": {"name": "r²SCAN without spin–orbit coupling or phonons, as the bare bands' conductivity masses, averaged over each edge's carriers at 300 K", "program": "The DFT code and BoltzTraP2 26.3.1", "known_error": "In our tests against HSE06 with spin–orbit coupling, r²SCAN's mean masses were 8% off for the electrons of 12 semiconductors and 13% off for the holes of nine, which were mostly too light."}, "notes": ["A carrier's mass is the harmonic mean over directions.", "The distance to the next band is the least at one k-point, among the states within 0.1 eV of the edge.", "The remaining notes are on the crystal's structure and ground state.", "The gap of an oxide of Zn, Cd, In or tetravalent Sn in r²SCAN is often half the real one."], "values": {"electron_mass_mₑ": 0.32, "electron_masses_by_direction_mₑ": {"at 18° from the normal to the bc plane": 0.3, "along b": 0.31, "at 18° from c": 0.38}, "electron_density_of_states_mass_mₑ": 0.32, "effective_density_of_conduction_states_at_300_K_per_cm3": 4.5e+18, "conduction_bottom_at": "Γ", "distance_to_the_next_conduction_band_eV": 4.02, "hole_mass_mₑ": 2.1, "hole_masses_by_direction_mₑ": {"at 15° from the normal to the bc plane": 1.4, "along b": 1.7, "at 15° from c": 6.2}, "hole_density_of_states_mass_mₑ": 3.3, "effective_density_of_valence_states_at_300_K_per_cm3": 1.5e+20, "valence_top_at": "Γ", "distance_to_the_next_valence_band_eV": 0.0}, "structure": {"cell": {"a": 11.563, "b": 3.375, "c": 8.158, "beta": 134.51}, "sites": [["Rb", "2a", 0, 0, 0], ["Li", "2a", 0.1829, 0, 0.8057], ["Zn", "2a", 0.3829, 0, 0.5567], ["Zn", "2a", 0.6364, 0, 0.4643], ["Zn", "2a", 0.8072, 0, 0.1599], ["O", "2a", 0.238, 0, 0.6252], ["O", "2a", 0.4084, 0, 0.1867], ["O", "2a", 0.6108, 0, 0.8232], ["O", "2a", 0.7809, 0, 0.3742]], "relaxed_in": "r²SCAN", "starting_structure": "a calculated one, made by putting other elements into a structure from the Materials Project or the Crystallography Open Database and relaxing it with the learned potential PET-OMat"}, "ground_state": {"method": "r²SCAN", "program": "dft", "energy_above_hull_meV_per_atom": 6, "magnetic_order": "none"}, "run_times": {"this_property": ["r²SCAN single point with band energies, 2 runs (9 atoms, 81 k-points): 16 s (bands at 148 k-points) and 16 s (bands at 192 k-points) on 4 vCPUs (AMD EPYC).", "r²SCAN single point with band energies, 3 runs (9 atoms, 81 k-points): from 7 s (bands at 274 k-points) to 10 s (bands at 320 k-points) on 16 vCPUs (AMD EPYC), summing to 26 s.", "BoltzTraP2, band interpolation and Boltzmann transport (9 atoms, 5 bands, 594 irreducible k-points): 9 s on 4 vCPUs (Intel Xeon).", "Together these used 9.7 vCPU-minutes."]}}